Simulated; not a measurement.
{"formula": "Sb2As", "space_group": "C2/m", "property": "optical response and colour of a metal", "method": {"name": "r²SCAN+rVV10", "program": "dft", "known_error": "In our tests on 21 metals, its reflectance near 633 nm missed the measured one by 4 percentage points in the median, but by 19 to 28 in copper, TiN and AuAl₂, and in an earlier test by 38 in VN."}, "notes": ["The spectrum is that of independent particles, without local fields or spin–orbit coupling. The free electrons' damping isn't calculated, but taken as 0.1 eV. The transitions between bands are smeared by 0.1 eV, and their lifetimes, which would smooth peaks and dips, are left out.", "A reflectance is a flat surface's at normal incidence, and the colour is that of its mirror reflection in daylight. They and ε are means over polarisations. The film is free-standing and has that mean ε, and the sunlight is AM1.5G. The sphere is far smaller than the wavelength, and a value for a range is a mean over photon energy.", "The lowest plasmon is taken as the first energy at which ε₁ rises through zero with an ε₂ under 2, or under 5 if that zero is sharp. The strongest peak of energy loss can lie far higher. Over 8 eV ε₁ often grazes zero, so the plasmon can be many eV wide, and another zero could have counted. Its energy hasn't been tested against measurement."], "values": {"unscreened_plasma_energy_of_free_electrons_eV": 8.66, "least_unscreened_plasma_energy_over_polarisations_eV": 3.69, "polarisation_of_plasmon_and_onset": "in the direction in which the crystal conducts best", "lowest_plasmon_eV": 16.42, "interband_onset_eV": null, "reflectance_percent": {"450 nm": 86, "550 nm": 85, "633 nm": 85, "650 nm": 85}, "permittivity_at_633_nm": {"ε1": -30, "ε2": 20}, "interband_ε2": {"0.5 eV": 72, "0.75 eV": 63, "1 eV": 61, "1.25 eV": 46, "1.5 eV": 35, "2 eV": 19, "3 eV": 7.0, "5 eV": 2.0}, "plasmonic_quality_−ε1/ε2_at_633_nm": 1.5, "colour_CIELAB": {"L*": 94, "a*": 0, "b*": -1, "C*": 1}, "sunlight_absorbed_by_an_opaque_piece_percent": 15, "daylight_through_a_10_nm_film_percent": 15, "width_of_hyperbolic_range_eV": 0.0, "absorption_of_a_small_sphere_in_water_um2_per_um3": {"400 to 700 nm": 4.8, "700 to 1350 nm": 1.2}, "mean_interband_ε2_from_800_to_2500_nm": 55}, "structure": {"cell": {"a": 12.49, "b": 4.202, "c": 6.044, "beta": 88.3}, "sites": [["Sb", "4i", 0.0026, 0, 0.2589], ["Sb", "4i", 0.3273, 0, 0.2283], ["As", "4i", 0.3372, 0, 0.7787]], "relaxed_in": "r²SCAN+rVV10", "starting_structure": "a calculated one from the Alexandria database"}, "ground_state": {"method": "r²SCAN+rVV10", "program": "dft", "energy_above_hull_meV_per_atom": 80, "magnetic_order": "none"}, "notes_on_the_results": {"notes": ["The free electrons' plasma energy is 8.66 eV (10.3 along a, 10.3 along b and 3.7 along c). The plasmon is given for light polarised in the direction in which the crystal conducts best. That polarisation's ε₁ first rises through zero at 5.67 eV, but with an ε₂ of 2.3 that is too damped to count as a plasmon. With such a loss a zero counts only if its width is under a fifth of its energy, and this one's width is 1.29 eV. The lowest zero that is sharp, or has little loss, is the plasmon at 16.42 eV.", "Up to 8 eV, the mean ε₂ of the transitions between bands has a local peak of 6.4 at 6.8 eV. For light polarised in the direction in which the crystal conducts best, the ε₂ of the transitions between bands is already over 1 at 0.3 eV, the lowest energy that is looked at, so no onset is given. A clear window, in which it stays under 1 just above the plasmon, is looked for only where the plasmon lies under 5 eV.", "At 633 nm, by axis, ε is −40 + 11i along b, −39 + 11i along a and −12 + 40i along c. Depending on the polarisation, the reflectance runs from 69 to 92%, a contrast of 23 points.", "Between 0.5 and 5 eV, a small sphere of it in water absorbs with its most prominent peak at 4.84 eV, where its cross-section for each volume is 274 μm² per μm³ and ε is −3.5 + 1.5i for the polarisation that absorbs most. The sphere's plasmon needs ε₁ near −3.5 and a small ε₂.", "From 0.40 eV to 1.41 eV, ε₁ is negative for one polarisation and positive for another, and that is the widest of several such stretches. But to count as hyperbolic it has to be larger in size than ε₂ in both, and no such range is 0.05 eV wide. Within that stretch it comes nearest at 0.56 eV, where ε is −317 + 120i along a and 36 + 71i along c."]}, "run_times": {"this_property": ["r²SCAN+rVV10 single point with independent-particle optics (6 atoms, 384 k-points, 92 bands, k·p interpolation between the k-points): 80 s on 4 vCPUs (AMD EPYC)."]}}